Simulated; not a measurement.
{"formula": "Pt3Sn2Ge2", "space_group": "C2/m", "property": "band gap", "method": {"name": "HSE06, without phonons or spin–orbit coupling", "program": "dft", "known_error": "In our tests HSE06 closed several narrow gaps, of up to 0.3 eV, and an optical one of 0.75 eV. A zero can also be false where the real crystal has a lower symmetry."}, "structure": {"cell": {"a": 12.631, "b": 3.913, "c": 6.377, "beta": 117.51}, "sites": [["Pt", "2a", 0, 0, 0], ["Pt", "4i", 0.2489, 0, 0.2205], ["Sn", "4i", 0.1179, 0, 0.4864], ["Ge", "4i", 0.3816, 0, 0.0364]], "relaxed_in": "r²SCAN", "starting_structure": "a calculated one from the Alexandria database"}, "values": {"band_gap_eV": 0.0, "band_gap_with_spin_orbit_eV": null}, "ground_state": {"method": "r²SCAN", "program": "dft", "energy_above_hull_meV_per_atom": 63, "band_gap_eV": 0.0, "band_gap_with_spin_orbit_eV": 0.0, "magnetic_order": "none"}, "notes_on_the_results": {"notes": ["HSE06 with spin–orbit coupling wasn't run, since so plain a metal would have no gap with it either."]}, "run_times": {"this_property": ["HSE06 single point with band energies (7 atoms, 135 k-points, bands at 11 k-points): 31 s on 16 vCPUs (AMD EPYC)."]}}